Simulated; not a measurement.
{"formula": "Mg4Au2Ga5", "space_group": "P2/m", "property": "orbital make-up of the electronic states", "method": {"name": "r²SCAN, with Löwdin's projections of the states", "program": "our DFT code", "known_error": "In our tests on 61 crystals, our DFT code and VASP agreed within 0.05 eV on a centre and 1 point on a share nine times in ten, but another choice of orbitals often changes a share by 10 to 60% of itself, and typically moves a centre by 0.1 eV, or by 0.3 for an early metal's d and 0.7 for a metal's p."}, "notes": ["Our DFT code projects the states on free atoms' orbitals, made orthogonal by Löwdin's method, and our own script averages over energy, so counts and shares are approximate.", "A shell's centre is the mean energy of the middle 80% of its filled states, over all its element's atoms, and its marks are the means around their 10% and 90% points. Its count includes its share of the bonds, so a formally empty shell has one too.", "Energies are from the Fermi level, and states are counted down to −12 eV, or −17 for Ga 4s and Ga 4p. A shell may have gaps between its marks, so its centre is a mean and needn't be a level. Weight in a distant band can pull a mark far out, and the centre too.", "Densities of states are of both spins, and are converged to about 5%, except beside narrow peaks and in dips. Those at the Fermi level are averaged over about 0.1 eV, so beside a steep edge they take in its tail.", "The rest of the states lies in shells that aren't named, such as most elements' outer s, or in no orbital, as between the atoms. Most metals' empty p shells aren't projected on, so their neighbours' counts and shares take in part of that weight.", "These states are calculated without spin–orbit coupling, which would split Au 5d."], "structure": {"cell": {"a": 6.878, "b": 3.218, "c": 9.12, "beta": 94.54}, "sites": [["Mg", "2m", 0.2372, 0, 0.5526], ["Mg", "2m", 0.3264, 0, 0.1115], ["Au", "2n", 0.4294, 0.5, 0.3514], ["Ga", "1b", 0, 0.5, 0], ["Ga", "2n", 0.0479, 0.5, 0.2992], ["Ga", "2n", 0.3095, 0.5, 0.8422]], "relaxed_in": "r²SCAN", "starting_structure": "a calculated one from the Alexandria database"}, "values": {"filled_shells": {"Au 5d": {"electrons_per_atom": 9.7, "centre_eV": -5.43, "lower_mark_eV": -6.5, "upper_mark_eV": -3.9}, "Ga 4s": {"electrons_per_atom": 1.4, "centre_eV": -6.19, "lower_mark_eV": -9.6, "upper_mark_eV": -1.7}, "Ga 4p": {"electrons_per_atom": 2.5, "centre_eV": -3.42, "lower_mark_eV": -7.8, "upper_mark_eV": -0.6}}, "states_at_the_fermi_level_per_eV_per_atom": 0.3, "mean_states_per_eV_per_atom_in_ranges_from_the_fermi_level": {"−1.5 to 0 eV": 0.32, "−0.3 to 0 eV": 0.3, "0 to 0.3 eV": 0.31, "0 to 1.5 eV": 0.32}, "shares_at_the_fermi_level_percent": {"Ga 4p": 58, "Ga 4s": 13, "Au 5d": 3, "the rest": 26}, "states_at_the_fermi_level_per_eV_per_atom_of_its_element": {"Au 5d": 0.052, "Ga 4s": 0.089, "Ga 4p": 0.39}}, "ground_state": {"method": "r²SCAN", "program": "our DFT code", "energy_above_hull_meV_per_atom": 54, "magnetic_order": "none"}, "notes_on_the_results": {"notes": ["Within 1.5 eV of the Fermi level the density of states, per eV and atom and averaged over about 0.1 eV, is highest (0.34) at −0.75 eV. Within 1.5 eV of the Fermi level it is lowest (0.29) at +0.65 eV."]}, "run_times": {"this_property": ["Our DFT code, r²SCAN single point with density of states (11 atoms, 220 k-points, 1,600-point k-mesh for the density of states): 46 s on 16 vCPUs (AMD EPYC)."]}}